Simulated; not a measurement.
{"formula": "Sr2MgBiSb", "space_group": "Cmc2_1", "property": "point defect", "of": {"defect": "Sr vacancy", "site": ["Sr", "4a", 0, 0.0262, 0]}, "method": {"name": "r²SCAN+rVV10 supercell at one k-point, searched from several starting structures in PBEsol, corrected for its size, and set against HSE06's band edges", "program": "VASP 6.6.1, with our DFT code for the band edges and the permittivity, and pydefect 0.10.1 for the correction"}, "notes": ["Charges from +2 to −2 were calculated, in a supercell of 50 atoms whose images lie 12.2 Å apart. There, at one mean-value k-point, away from Γ, VASP relaxed 24 defect structures with PBEsol, and then, with r²SCAN+rVV10, the best at each charge that the defect held. A relaxation stops, often at its first step in the second functional, once it is predicted to gain under 4 meV more in the first or 8 meV in the second, and that gain is counted. One that runs out of steps may have up to 50 meV left. The size correction (after Kumagai and Oba) uses a static permittivity of 14.9 to 15.8 by axis. Of two sites it is on the one that is lowest at a charge of −2, by 0.24 eV in PBEsol. Its other charges were started only there, and on another site its levels may differ.", "At a charge of 0 or above, the vacancy's holes can bond the anions around it in many ways. So further starting structures brought those anions together, or moved one towards the empty site. The most promising new structures, if any, were also relaxed in r²SCAN+rVV10, and count where it finds them clearly lower. A still lower one isn't ruled out.", "Only the nearest neighbours are listed, so longer bonds may be left out.", "The remaining notes are on the crystal's structure and ground state.", "Without spin–orbit coupling, the gap in r²SCAN+rVV10 of a compound of Pb, Bi or Po can be far wider than the real one, as it is in PbTe and Bi₂Te₃.", "With spin–orbit coupling a gap in r²SCAN+rVV10 is usually too narrow, so it needn't be nearer the real one than the gap without."], "caution": "Some of these results are doubtful; see the notes after them.", "structure": {"cell": {"a": 4.822, "b": 18.128, "c": 7.845}, "sites": [["Sr", "4a", 0, 0.0262, 0], ["Sr", "4a", 0, 0.1993, 0.3149], ["Mg", "4a", 0, 0.4051, 0.1557], ["Bi", "4a", 0, 0.173, 0.7501], ["Sb", "4a", 0, 0.4371, 0.7875]], "relaxed_in": "r²SCAN+rVV10", "starting_structure": "a calculated one from the Open Quantum Materials Database"}, "values": {"host_band_gap_eV": 1.18, "stable_charges": [0, -1, -2], "transition_levels": [{"charges": "0/-1", "above_valence_band_eV": 0.03, "below_conduction_band_eV": 1.15, "kind": "shallow acceptor"}, {"charges": "-1/-2", "above_valence_band_eV": 0.1, "below_conduction_band_eV": 1.08, "kind": "shallow acceptor"}], "formation_energy_with_fermi_level_at_valence_band_top_eV": {"+2": 2.59, "0": 2.43, "-1": 2.45, "-2": 2.55}, "formation_energy_with_fermi_level_in_mid_gap_eV": 1.38, "growth_for_these_energies": {"favours_the_defect": "most", "chemical_potentials_from_elements_at_0_K_eV": {"Sr": -1.69}, "in_equilibrium_with": ["solid Sr₁₁Bi₁₀ from the Materials Project", "solid SrMg₂Sb₂ from the Materials Project"]}, "opposite_growth": {"chemical_potentials_from_elements_at_0_K_eV": {"Sr": -0.75}, "in_equilibrium_with": ["elemental Mg", "solid Sr₂MgSb₂ from OQMD", "solid Sr₅Bi₃ from the Materials Project"], "adds_to_formation_energy_eV": 0.94}}, "ground_state": {"method": "r²SCAN+rVV10", "program": "our DFT code", "energy_above_hull_meV_per_atom": 0, "magnetic_order": "none"}, "notes_on_the_results": {"notes": ["Aligned by the mean electrostatic potential, HSE06's valence-band top lies 0.15 eV below r²SCAN+rVV10's, and its conduction-band bottom 0.04 eV above r²SCAN+rVV10's, whose gap is 0.98 eV with the supercell's settings. These values leave out spin–orbit coupling, which narrows the ground state's gap by 0.34 eV. Unless it is said below, a deep level stays put while those edges move, so its depth changes by that edge's shift.", "The level (0/−1) is shallow: no deeper state of its hole was found by a search that began in PBEsol, and a hydrogen-like model with a calculated band mass of 0.44 free-electron masses binds it by roughly 0.025 eV. The level (−1/−2) is shallow: no deeper state of its hole was found by a search that began in PBEsol, and a hydrogen-like model with a calculated band mass of 0.44 free-electron masses binds it by roughly 0.1 eV. No positive state was found to be stable in the gap (though the crossing (+2/−2) lies only 0.01 eV inside the valence band).", "At a charge of −2, its nearest Bi (at first 3.31 Å away) moves about 0.1 Å inwards, its 4 nearest Sb (at first 3.36 Å away) move about 0.05 Å outwards, its 4 nearest Mg (at first 3.48 to 3.83 Å away) move about 0.2 Å inwards, and its nearest Sr (at first 3.99 Å away) moves about 0.55 Å inwards.", "At a charge of +2 it or the atoms near it can rearrange, but the best such structure that was found misses being stable by 0.16 eV where it comes nearest: one Bi atom nearby moves 3.1 Å, into the empty site, and then has 4 Sb at 3.16 to 3.57 Å and 4 Mg at 3.46 to 3.56 Å.", "With the Fermi level at the valence-band top, the formation energy is 3.11 eV at a charge of +1. By these runs that charge is never stable, and in a larger cell the defect may not keep it."], "on_the_method": {"known_error": "This sort of defect wasn't checked systematically, but donors' levels deeper than 0.1 eV were 0.4 eV from measured ones on average, and anion vacancies' 0.6 eV; formation energies were 0.5 eV off for Schottky and Frenkel pairs, nearly all in halides, and a like calculation of neutral oxygen vacancies was 0.8 eV off."}}, "run_times": {"this_property": ["Our DFT code, r²SCAN single point, 2 runs (10 atoms): 14 s (36 k-points) and 28 s (144 k-points) on 4 vCPUs (AMD EPYC).", "Our DFT code, r²SCAN single point with band energies, 2 runs (10 atoms, 36 k-points): 17 s (bands at 17 k-points) and 34 s (bands at 62 k-points) on 4 vCPUs (AMD EPYC).", "Our DFT code, HSE06 single point with band energies (10 atoms, 48 k-points, bands at 1 k-point): 2.0 min on 16 vCPUs (AMD EPYC).", "Our DFT code, r²SCAN single point with band energies (10 atoms, 48 k-points, bands at 4 k-points): 8 s on 4 vCPUs (AMD EPYC).", "Our DFT code, r²SCAN DFPT Γ-point phonons, permittivity and Born charges with their ground state (10 atoms, 80 k-points, 270-point k-mesh for the density and further k-points of its own for the field's response): 1.7 min on 16 vCPUs (AMD EPYC).", "pydefect, finite-size charge corrections, 17 runs: 2 to 3 s each on 4 vCPUs, summing to 38 s.", "Its runs, timed or not, include those on the perfect crystal, and any on an element, but not those behind its hull of competing phases."]}}